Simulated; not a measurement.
{"material": "A free film of polar orthorhombic (Pca2₁) ZrO2 with (011) faces, 6 layers of cations thick, in a 1×2 cell, at its crystal's own lattice, with 1 × (O²⁻ added on the polarisation's positive face and O²⁻ taken off on its negative one) in the cell", "series": ["A free film of polar orthorhombic (Pca2₁) ZrO2 with (011) faces, in a 1×2 cell, at its crystal's own lattice, with 1 × (O²⁻ added on the polarisation's positive face and O²⁻ taken off on its negative one) in the cell. What changes is the thickness.", "A free film of a compound in the phase polar orthorhombic (Pca2₁) with (011) faces, 6 layers of cations thick, in a 1×2 cell, at its crystal's own lattice, with 1 × (O²⁻ added on the polarisation's positive face and O²⁻ taken off on its negative one) in the cell. What changes is the compound."], "method": "Plane-wave PAW DFT in VASP 6.6.1, with static nuclei and a 600 eV cutoff, on a neutral periodic film of Zr24O48 with 14 Å of vacuum and a dipole correction. It was cut from the crystal's r²SCAN+rVV10 structure (indexed on a cell of 5.273, 5.062 and 5.085 Å at 90.0°, 90.0° and 90.0°), with a face of 5.273 × 14.350 Å at 90.0°. Energies are on a 2×1 k-mesh that is shifted off Γ. Levels are on a 2×1 one with Γ, which can miss a band's edge, and so are HSE06's energies, as differences from r²SCAN+rVV10's. One-shot HSE06 is HSE06's energy and levels on r²SCAN+rVV10's orbitals, without self-consistency. There is no vibrational energy, substrate or electrode. The learned potential PET-MAD, with an electrostatic term of ours, relaxed 738 arrangements of a face on 1 cut of the crystal, with the inside held, and then 42 whole films. It also relaxed 5 starts made from the forms that like films take at another thickness or strain, in a smaller cell or in a like compound. With steps from PET-MAD, r²SCAN+rVV10 relaxed 5 structures, and this is the lowest that keeps the phase. The others ended +0.03, +0.14, +0.14 and +0.22 eV from it. No larger cell was searched, and no other phase unless this film or a like one fell into it. Its cations were cut only as they can be in the face's smallest cell. Every atom was free, with no symmetry. The other functionals' values are single points on that structure and on its crystal's. By our own marks, a film keeps its phase if at most a twentieth of its middle layers' bonds break, as few are new, and as vectors they lie within 0.35 Å of the crystal's on average. A bond that moves by over 1.2 Å counts as broken.", "known_errors": ["We have no measured energy for this sort of ending.", "The crystals' ionisation energies in HSE06, one-shot or self-consistent, against 9 from photoemission on oxides and GaN: 7% off on average (our mark is 10%), and 3 are too large in size; the changes between them are 71% off (mark 50%), and 24 of 27 go the right way. This missed our marks.", "A search with twice the effort, from another seed, found a lower form, by over 0.02 J/m², in 3 of 34 films with an ending or moved ions that keep their phase. The largest gain was 0.09 J/m², or 8% of their mean surface energy.", "The records give the forms so found, but a film with no such start may have missed as much.", "In PBEsol, Quantum ESPRESSO's energies for each area differ from VASP's by 1.1% on average, in 82 of our bare films.", "On average over the 319 of our bare ZrO2 films that had both, one-shot HSE06 differs from self-consistent HSE06 by 0.2% in the energy for each area, +0.05 eV (+0.6%) in the ionisation energy and +0.12 eV (+2.4%) in the gap."], "doubts": ["Some of these results are doubtful; see the notes after them."], "thickness_at_the_crystal's_density_nm": 1.08, "r²SCAN+rVV10_phase": "Of the 106 bonds that its middle has as cut, it has broken 1, and it has made 1 new. As vectors they lie 0.27 Å from the crystal's. The coordination there is 6.5. So it keeps its phase.", "energies": {"about": "The film's energy over that of its crystal, for the area of its two faces, so it's their mean.", "surface_energy_J_per_m2": {"r²SCAN+rVV10": 1.777, "r²SCAN": 1.545, "PBEsol": 1.448, "LDA": 1.676, "one-shot HSE06": 1.452, "HSE06": 1.449, "spread_as_percent_of_the_main_value": 19}, "the_compound's_usual_phase": "monoclinic (P2₁/c)", "the_film's_energy_over_that_phase's_crystal_meV_per_cation": {"r²SCAN+rVV10": 734.1, "r²SCAN": 658.0, "PBEsol": 622.0, "LDA": 699.8, "one-shot HSE06": 633.7, "HSE06": 632.9}, "its_own_crystal's_part_of_that_meV_per_cation": {"r²SCAN+rVV10": 34.8, "r²SCAN": 50.0, "PBEsol": 52.3, "LDA": 40.1, "one-shot HSE06": 62.4, "HSE06": 62.7}, "energy_of_the_change_from_the_bare_film_eV": {"for": "each pair of charges", "r²SCAN+rVV10": -2.186, "r²SCAN": -2.077, "PBEsol": -2.05, "LDA": -2.25, "one-shot HSE06": -1.845, "HSE06": -1.862, "methods_agree_on_the_sign": "yes"}}, "r²SCAN+rVV10_stress": {"about": "The film's stress beyond its crystal's, as the mean of its two faces. It's positive where a face would shrink, and x is along the cell's first axis.", "surface_stress_N_per_m": {"xx": -0.8, "yy": 5.05, "xy": -0.54}}, "r²SCAN+rVV10_polarisation": {"the_crystal's_bound_charge_by_formal_charges": "1.82 e on each face of the cell (39 μC/cm²), positive on the bottom", "opposite_charge_of_the_moved_ions_e": 2, "cations'_mean_shift_against_the_anions_along_x_y_and_the_normal_A": {"in_the_crystal": [0.0, 0.205, -0.204], "in_the_film's_middle": [0.003, 0.216, -0.231]}, "about_that_shift": "The film's is the crystal's, plus the mean change in each middle cation's offset from the centre of the 8 anions that are its nearest in the unstrained crystal.", "that_shift_in_the_middle_along_the_crystal's_as_percent_of_it": 109}, "levels_eV": {"the_top's_vacuum_over_the_bottom's": {"r²SCAN+rVV10": -0.3, "r²SCAN": -0.3, "PBEsol": -0.28, "LDA": -0.28, "HSE06": -0.33}, "about_the_edges": "Against the vacuum beside each face. The film's own edges are its last filled and first empty levels, wherever in the film they lie. The crystal's edges are those of the bulk, placed by the mean potential at the middle layers' cations, so they leave out surface states and confinement.", "the_film's_own_edges": {"r²SCAN+rVV10": {"top": {"ionisation_energy": 5.9, "electron_affinity": 2.02}, "bottom": {"ionisation_energy": 6.2, "electron_affinity": 2.32}, "gap": 3.88}, "one-shot HSE06": {"top": {"ionisation_energy": 6.63, "electron_affinity": 1.61}, "bottom": {"ionisation_energy": 6.94, "electron_affinity": 1.91}, "gap": 5.03}, "HSE06": {"top": {"ionisation_energy": 6.52, "electron_affinity": 1.64}, "bottom": {"ionisation_energy": 6.85, "electron_affinity": 1.97}, "gap": 4.88}}, "the_crystal's_edges": {"r²SCAN+rVV10": {"top": {"ionisation_energy": 6.08, "electron_affinity": 1.69}, "bottom": {"ionisation_energy": 6.38, "electron_affinity": 2.0}, "gap": 4.38}, "one-shot HSE06": {"top": {"ionisation_energy": 6.83, "electron_affinity": 1.22}, "bottom": {"ionisation_energy": 7.13, "electron_affinity": 1.52}, "gap": 5.61}, "HSE06": {"top": {"ionisation_energy": 6.73, "electron_affinity": 1.23}, "bottom": {"ionisation_energy": 7.06, "electron_affinity": 1.56}, "gap": 5.5}}, "change_in_the_crystal's_ionisation_energy_from_the_bare_film_as_the_faces'_mean": {"r²SCAN+rVV10": -0.25, "one-shot HSE06": -0.25, "HSE06": -0.3, "methods_agree_on_the_sign": "yes"}}, "r²SCAN+rVV10_structure": {"about": "Coordinations are Hoppe's effective ones, with their weighted bond lengths. An anion's charge is Bader's, with its hydrogens'. A face's anions are those down to 1.2 Å under its outer layer of cations.", "space_group_within_0.05_A": "P1", "its_cut_leaves_two_like_faces": false, "the_crystal": {"coordination": 6.8, "bond_A": 2.148, "bader_charge_e": 2.68, "anions": ["8 O on 3 cations at 2.12 Å, -1.33 e", "8 O on 4 cations at 2.19 Å, -1.35 e"]}, "layers_of_cations_from_the_top": {"coordination": [5.0, 6.4, 6.2, 6.7, 6.7, 5.2], "bond_A": [2.075, 2.139, 2.132, 2.154, 2.161, 2.087], "bader_charge_e": [2.6, 2.67, 2.67, 2.68, 2.66, 2.6]}, "spacings_between_them_A": [1.495, 2.012, 1.714, 1.908, 1.477], "their_changes_from_the_crystal's_percent": [-16.7, 12.1, -4.5, 6.4, -17.7], "each_face's_anions_and_any_foreign_ones_inside": {"top": ["1 O on 2 cations at 2.07 Å, -1.34 e", "7 O on 3 cations at 2.16 Å, -1.32 e"], "bottom": ["2 O on 2 cations at 2.02 Å, -1.29 e", "6 O on 3 cations at 2.15 Å, -1.31 e"]}, "cell_A": [[5.273, 0.0, 0.0], [0.0, 14.35, 0.0], [0.0, 0.0, 24.4]], "fractional_positions": {"O": "0.5174 0.2307 0.7132; 0.7055 0.7311 0.6998; 0.2313 0.7317 0.6977; 0.2524 0.4953 0.6975; 0.2678 0.9845 0.6961; 0.7255 0.4755 0.6879; 0.7452 0.9865 0.6863; 0.1319 0.3467 0.6450; 0.1954 0.1264 0.6301; 0.1467 0.8572 0.6277; 0.1899 0.6203 0.6183; 0.6568 0.3275 0.6179; 0.6485 0.8408 0.6179; 0.7014 0.6106 0.6179; 0.7152 0.1205 0.6131; 0.3646 0.4782 0.5757; 0.3717 0.9906 0.5698; 0.2681 0.2547 0.5491; 0.8598 0.4603 0.5485; 0.8688 0.9565 0.5467; 0.8075 0.7327 0.5441; 0.3297 0.7469 0.5384; 0.7693 0.2351 0.5317; 0.1195 0.1094 0.5011; 0.1448 0.6054 0.4934; 0.2490 0.3884 0.4787; 0.6189 0.0617 0.4729; 0.6215 0.5687 0.4716; 0.2347 0.8811 0.4715; 0.7464 0.3646 0.4636; 0.7354 0.8576 0.4613; 0.4200 0.2247 0.4414; 0.8550 0.6884 0.4106; 0.9125 0.1658 0.4054; 0.3142 0.7393 0.4040; 0.2705 0.0142 0.3991; 0.2549 0.5006 0.3925; 0.1056 0.3238 0.3879; 0.7638 0.9880 0.3850; 0.7491 0.4825 0.3834; 0.6092 0.2811 0.3465; 0.6890 0.8124 0.3370; 0.1770 0.8786 0.3304; 0.2566 0.1417 0.3234; 0.2539 0.6252 0.3183; 0.7720 0.6187 0.3147; 0.7783 0.1165 0.3080; 0.0218 0.3829 0.2868", "Zr": "0.4709 0.3663 0.6845; 0.4408 0.8539 0.6832; 0.4565 0.6125 0.6820; 0.4988 0.0977 0.6817; 0.9387 0.7358 0.6336; 0.9969 0.4890 0.6263; 0.0061 0.9920 0.6231; 0.9711 0.2369 0.6034; 0.4788 0.6138 0.5434; 0.5343 0.3692 0.5383; 0.4703 0.1205 0.5380; 0.5349 0.8711 0.5369; 0.0369 0.7488 0.4799; 0.0472 0.2496 0.4664; 0.9681 0.9952 0.4656; 0.9665 0.4935 0.4638; 0.4718 0.3683 0.4032; 0.4769 0.8769 0.3924; 0.5461 0.1276 0.3855; 0.5285 0.6163 0.3818; 0.0136 0.7396 0.3406; 0.0426 0.0222 0.3314; 0.9726 0.2515 0.3247; 0.0155 0.5061 0.3241"}}, "notes_on_the_results": {"doubts": ["The bare film that its change counts from is only metastable, 0.50 J/m² over one that has left the phase, in r²SCAN+rVV10."]}, "run_times": ["a crystal's r²SCAN+rVV10 relaxation in VASP, with steps from PET-MAD, 10 runs (12 to 24 atoms): 274 to 1,537 s each on 16 vCPUs (AMD EPYC, Intel Xeon).", "a search of the faces with the learned potential PET-MAD, 5 runs (36 to 72 atoms): 238 to 857 s each on 16 vCPUs (AMD EPYC, Intel Xeon).", "a film's r²SCAN+rVV10 relaxation in VASP, with steps from PET-MAD, 5 runs (72 atoms): 557 to 1,176 s each on 32 vCPUs (AMD EPYC, Intel Xeon).", "relaxations with the learned potential PET-MAD, 3 runs (36 to 72 atoms): 54 to 85 s each on 8 vCPUs (AMD EPYC).", "a film's single points in VASP, in r²SCAN+rVV10, r²SCAN, PBEsol and the LDA, with Bader's charges by critic2 (72 atoms): 1,529 s on 32 vCPUs (Intel Xeon).", "a film's one-shot HSE06 single point in VASP, after one in r²SCAN+rVV10 (72 atoms): 900 s on 32 vCPUs (AMD EPYC).", "a film's HSE06 single point in VASP, after one in r²SCAN+rVV10, 2 runs (36 to 72 atoms): 2,559 to 5,479 s each on 32 vCPUs (AMD EPYC).", "a crystal's single points in VASP, in r²SCAN+rVV10, r²SCAN, PBEsol and the LDA, with Bader's charges by critic2, 3 runs (12 to 24 atoms): 179 to 378 s each on 16 vCPUs (AMD EPYC).", "a crystal's one-shot HSE06 single point in VASP, after one in r²SCAN+rVV10 (24 atoms): 203 s on 16 vCPUs (AMD EPYC).", "a crystal's HSE06 single point in VASP, after one in r²SCAN+rVV10, 4 runs (12 to 24 atoms): 850 to 3,417 s each on 32 vCPUs (AMD EPYC).", "a crystal's one-shot HSE06 single point in VASP, after one in r²SCAN+rVV10, 3 runs (12 atoms): 171 to 197 s each on 8 vCPUs (AMD EPYC).", "a film's r²SCAN+rVV10 relaxation in VASP, with steps from PET-MAD, 6 runs (36 atoms): 399 to 2,315 s each on 16 vCPUs (AMD EPYC, Intel Xeon).", "a film's single points in VASP, in r²SCAN+rVV10, r²SCAN, PBEsol and the LDA, with Bader's charges by critic2 (36 atoms): 364 s on 16 vCPUs (Intel Xeon).", "a film's one-shot HSE06 single point in VASP, after one in r²SCAN+rVV10 (36 atoms): 416 s on 16 vCPUs (AMD EPYC).", "a crystal's single points in VASP, in r²SCAN+rVV10, r²SCAN, PBEsol and the LDA, with Bader's charges by critic2 (12 atoms): 174 s on 8 vCPUs (AMD EPYC).", "a crystal's r²SCAN+rVV10 relaxation in VASP, with steps from PET-MAD, 2 runs (12 atoms): 330 to 446 s each on 8 vCPUs (Intel Xeon)."]}